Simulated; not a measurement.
{"step": "SiHI2* → SiI2* + H*", "covered_by": "Si*, 16 in the cell, or 11.8 a nm²", "face": "Mo₃Si(110)", "about": "Part of a network of reactions for the thermal atomic layer deposition of Mo3Si on itself. The slab was cut from the crystal at rev-vdW-DF2's lattice (a = 4.891 Å), and is 6.7 Å thick, with its lowest 44% of atoms held and Si outermost. In rev-vdW-DF2 it had the lowest surface energy of 15 endings of 5 low-index faces that aren't polar, each in its smallest cell, at chemical potentials midway between those of the film's equilibria with its two neighbouring solids. In rev-vdW-DF2's tests of this slab with Cl, CO and an adatom, a finer k-mesh than the energies' moved an energy of adsorption by up to 0.008 eV (0.5%), a wider cell (where the site was the same) by 0.005 eV (0.3%), and more held layers by 0.05 eV (3.1%), where the percentages are of those energies' mean size.", "method": "Plane-wave PAW DFT in our DFT code. rev-vdW-DF2 made the structures and vibrations, from starts that learned potentials proposed, and r²SCAN+rVV10, optB88-vdW and RPBE are single points on those structures. optB88-vdW is close kin to rev-vdW-DF2, so their agreement shows little. RPBE has no dispersion, so it binds large fragments too weakly, to the slab and to each other. A star marks what is adsorbed. Energies are electronic, with no zero-point energy unless they say so. PET-MAD ran with D3 dispersion. The slab is Mo48Si24, with its lowest 32 atoms held, in a cell of 1.35 nm² by 25 Å, with a dipole correction. Its k-mesh is 2×2 shifted for structures and 3×3 shifted for energies, which are extrapolated from a Gaussian smearing of 0.2 eV. Each energy had a search for lower electronic states. rev-vdW-DF2's also tested for a magnet, and the other methods have spin only where it found one. In a bond or a structure the slab's atoms are marked (s) and the layer's (l), and z is from the slab's highest atom under the layer alone. Atoms count as bonded within 1.22 times the sum of their covalent radii plus 0.1 Å, and hollows of different stacking aren't told apart. Wavenumbers are with the slab held still, so by the reduced mass the stretch of a bond to one of its atoms is too low, by up to about half where that atom is much the lighter. The layer is held still too, so the stretch of a heavy atom's bond to one of its light atoms can be several times too low. The layer serves as the surface. Its atoms stay near their places in the lowest arrangement found in which all touch the slab, and none of the slab's moves by over about 1.8 Å. Each energy is taken against that layer alone. Whatever the equation names is added to the whole layer. Whether such a layer would form, or last at a process's temperature, isn't tested here. Each reactant and product is at its lowest found, in a cell of its own with the whole layer.", "the_layer_alone_in_rev-vdW-DF2": {"copies_by_their_bonds": {"Si to 2 Mo and 2 Si": 10, "Si to 3 Mo and 2 Si": 4, "Si to 1 Mo and 1 Si": 2}, "contacts_of_bonding_length_between_copies": {"Si–Si": 18}}, "search": "The learned potential PET-MAD began 18 scans and 40 guesses with the bonds half made, and refined the lowest. DFT tried 3 of its lowest paths, and a lower one may exist. Moves between sites are taken to be faster than the step.", "known_errors": ["Against 15 barriers of small molecules on Ru, Rh, Ir and NiAl, derived from measurements (three are those of functionals that match molecular beams, one of them RPBE), the mean absolute error was 0.41 eV (46% of the mean size) in rev-vdW-DF2, 0.50 (55%) in r²SCAN+rVV10, 0.35 (39%) in optB88-vdW and 0.16 (18%) in RPBE. On average rev-vdW-DF2 put the 7 from the gas 0.56 eV (77%) too low, the 5 splittings on the surface 0.29 eV (31%) too low and the 3 recombinations 0.28 eV (22%) too high. In rev-vdW-DF2, 29 differences between them of over 0.2 eV (0.87 on average) were 58% off, and 86% had the right sign. So rev-vdW-DF2 missed our pass mark (0.2 eV and 25%, with differences under 50% off and 85% right in sign). RPBE met it. Trends between faces are barely tested. No measured case had a halogen, a precursor or a large ligand, or was on Mo or a silicide.", "That check is of clean faces. Among spectators only two values were checked, water's binding among O on Ru and CO's barrier to burning among O on Rh (with 0.44 of a layer, against the measured 0.5), and the mean absolute error was 0.18 eV (20% of the mean size) in rev-vdW-DF2, 0.33 (37%) in r²SCAN+rVV10, 0.18 (21%) in optB88-vdW and 0.27 (30%) in RPBE. These are too few for a pass.", "A lower arrangement may exist. A fragment that is no step's reactant has seldom had such a start.", "Of 161 random states and tops on covered faces, a search twice as long from another seed found one lower by over 0.1 eV for 29 (18%), by 1.12 eV at most, and only a higher one for 25. It found one for 1 of the 2 that had none.", "In 14 random cases with no spin in the narrower cells, VASP's r²SCAN+rVV10 gave the saddles' heights over their two ends within 0.008 eV of this program's on average (1.0% of their mean size), and 0.04 eV at worst."], "outcome": "The top is a saddle that was converged on DFT's forces, with a negative curvature along its mode. DFT relaxations from its two sides gave the structures before and after it. Those could stop at 0.05 eV/Å, so either may be a shelf and no true minimum.", "top_above_the_reactants_eV": {"covered": {"rev-vdW-DF2": 0.71, "r²SCAN+rVV10": 0.9, "optB88-vdW": 0.76, "RPBE": 0.71, "range": "0.19 eV, 25% of their mean size (0.19 eV without RPBE)"}, "clean": {"rev-vdW-DF2": 0.62, "r²SCAN+rVV10": 0.54, "optB88-vdW": 0.69, "RPBE": 0.47}}, "top_above_the_products_eV": {"covered": {"rev-vdW-DF2": 0.99, "r²SCAN+rVV10": 1.1, "optB88-vdW": 1.02, "RPBE": 0.9, "range": "0.20 eV, 20% of their mean size (0.11 eV without RPBE)"}, "clean": {"rev-vdW-DF2": 0.44, "r²SCAN+rVV10": 0.28, "optB88-vdW": 0.41, "RPBE": 0.14}}, "reaction_energy_eV": {"covered": {"rev-vdW-DF2": -0.28, "r²SCAN+rVV10": -0.19, "optB88-vdW": -0.25, "RPBE": -0.19, "range": "0.09 eV, 40% of their mean size (0.09 eV without RPBE)", "signs": "agree"}, "clean": {"rev-vdW-DF2": 0.18, "r²SCAN+rVV10": 0.27, "optB88-vdW": 0.28, "RPBE": 0.33}}, "rise_of_the_top_from_the_clean_face_eV": {"rev-vdW-DF2": 0.95, "r²SCAN+rVV10": 1.04, "optB88-vdW": 0.95, "RPBE": 0.89, "range": "0.15 eV, 16% of their mean size (0.09 eV without RPBE)", "signs": "agree"}, "rates": {"about": "By transition-state theory, at kT/h over the highest in free energy of the top and the two sides, with no tunnelling, diffusion or count of equivalent paths. Where two fragments meet, a constant is per site, and is to be multiplied by both coverages. The adsorbate's atoms vibrate harmonically on a rigid slab, with imaginary modes and those under 50 cm⁻¹ raised to that, which understates the entropy of what is loosely bound. They leave out the layer's own vibrations and the entropy of its arrangements.", "°C": [200, 300, 400], "forward": {"rev-vdW-DF2_zero_point_change_to_the_top_eV": -0.08, "rev-vdW-DF2_prefactor_over_the_top_at_300_°C_per_s": "2.9e+12", "log10_rate_constant_per_s": {"rev-vdW-DF2": [5.7, 6.9, 7.8], "r²SCAN+rVV10": [3.6, 5.2, 6.3], "optB88-vdW": [5.1, 6.4, 7.4], "RPBE": [5.7, 6.9, 7.8], "range": [2.1, 1.7, 1.5], "range_without_RPBE": [2.1, 1.7, 1.5]}}, "backward": {"rev-vdW-DF2_zero_point_change_to_the_top_eV": -0.06, "rev-vdW-DF2_prefactor_over_the_top_at_300_°C_per_s": "3.8e+12", "log10_rate_constant_per_s": {"rev-vdW-DF2": [2.6, 4.4, 5.6], "r²SCAN+rVV10": [1.5, 3.5, 4.8], "optB88-vdW": [2.3, 4.1, 5.4], "RPBE": [3.6, 5.2, 6.3], "range": [2.1, 1.7, 1.5], "range_without_RPBE": [1.1, 0.9, 0.8]}}}, "in_rev-vdW-DF2": {"apart": {"SiHI2*": "Si to 1 Si", "H*": "H to 1 Si", "SiI2*": "Si to 2 Si"}, "along_the_path": {"before": {"eV_against_the_top_on_the_structures_mesh": -0.42, "parting_Si2–H3_Å": 1.49, "bonded": "Si to 1 Si"}, "top": {"eV_against_the_top_on_the_structures_mesh": 0.0, "parting_Si2–H3_Å": 1.71, "bonded": "Si to 2 Si; H to 1 Si"}, "after": {"eV_against_the_top_on_the_structures_mesh": -0.41, "parting_Si2–H3_Å": 3.4, "bonded": "Si to 2 Si; H to 1 Si"}}, "at_the_top": {"bonds_to_the_slab_Å": {"Si2–Si(l)": [2.44, 2.88], "H3–Si(l)": [1.76]}, "own_bonds_Å": {"I1–Si2": 2.52, "Si2–H3": 1.71, "Si2–I4": 2.5}, "bader_charge_e": -0.39, "bader_charges_e": {"I1": -0.43, "Si2": 1.0, "H3": -0.52, "I4": -0.43}, "work_function_eV": {"the_layer_alone": 4.67, "with_it": 4.97}, "wavenumbers_cm-1": "43i 12 26 38 50 69 191 287 337 594 700 1065", "structure_Å": "I1 0.00 0.00 4.92; Si2 -1.71 1.09 3.42; H3 -2.80 -0.22 3.56; I4 -2.88 2.98 4.56; Si(l) -0.48 2.18 1.61; Si(l) -3.20 0.99 0.97; Si(l) -3.22 -1.22 2.18"}}, "doubts": ["Some of these results are doubtful; see the notes after them."], "notes_on_the_results": {"doubts": ["In rev-vdW-DF2 1 of 5 starts of SiHI2* on the clean face didn't stay as they were. The lowest of those became SiI2* + H*, 0.47 eV above the given state, which may be short-lived.", "H* moves distant atoms of the slab or the layer by up to 0.61 Å, so its energy may include a change of the face itself.", "SiI2* moves distant atoms of the slab or the layer by up to 0.45 Å, so its energy may include a change of the face itself.", "In rev-vdW-DF2 1 of 5 starts of SiI2* didn't stay as they were. The lowest of those moved an atom of the surface by 1.6 Å, 0.18 eV above the given state.", "In rev-vdW-DF2 1 of 5 starts of SiI2* on the clean face didn't stay as they were. The lowest of those became 2 I* + Si*, 0.32 eV below the given state, which may be short-lived."]}, "run_times": ["a search for a fragment's layers with the learned potential PET-MAD (104 atoms): 2,033 s on 16 vCPUs (AMD EPYC).", "anneals by molecular dynamics, and relaxations with a learned potential, and not DFT (88 atoms): 132 s on one shared H100.", "relaxations with a learned potential, and not DFT (88 atoms): 1 s on one shared H100.", "rev-vdW-DF2 relaxation of a slab in our DFT code, 5 runs (88 atoms): 68 to 159 s each on 16 vCPUs (AMD EPYC, Intel Xeon).", "rev-vdW-DF2 single point on a slab in our DFT code, with a search for lower electronic states, 4 runs (88 to 92 atoms): 18 to 434 s each on 16 vCPUs (AMD EPYC).", "a search for a fragment's poses with the learned potential PET-MAD (92 atoms): 468 s on 16 vCPUs (Intel Xeon).", "a search for a step's saddles with the learned potential PET-MAD (92 atoms): 1,381 s on 16 vCPUs (Intel Xeon).", "rev-vdW-DF2 search for a saddle and its ends in our DFT code, with the learned potential PET-MAD choosing the steps (92 atoms): 2,174 s on 16 vCPUs (Intel Xeon).", "r²SCAN+rVV10 single point on a slab in our DFT code, with a search for lower electronic states, 2 runs (88 to 92 atoms): 165 to 592 s each on 16 vCPUs (AMD EPYC, Intel Xeon).", "optB88-vdW single point on a slab in our DFT code, with a search for lower electronic states, 2 runs (88 to 92 atoms): 116 to 129 s each on 16 vCPUs (Intel Xeon).", "RPBE single point on a slab in our DFT code, with a search for lower electronic states, 2 runs (88 to 92 atoms): 85 to 112 s each on 16 vCPUs (Intel Xeon).", "rev-vdW-DF2 force constants of an adsorbate by finite differences in our DFT code (92 atoms): 491 s on 16 vCPUs (AMD EPYC)."]}